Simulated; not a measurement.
{"formula": "YCd3", "space_group": "Fm-3m", "property": "electron–phonon coupling and superconductivity", "method": {"name": "Harmonic phonons and their coupling to the electrons by linear response in r²SCAN, without spin–orbit coupling, and then the isotropic Eliashberg equations, with an assumed μ* of 0.13, the conventional value (arXiv:cond-mat/9604124), which we take at the phonons' root mean square energy", "program": "dft", "known_error": "In our tests on 39 superconductors it gave 0.3 to 5.5 times the measured transition temperature, and typically 1.3 times, on 20 its λ was typically 1.5 times the value inferred from experiment, and a few metals that hardly superconduct, or don't, got transitions of up to 12 K."}, "notes": ["The mesh of phonons stands for a supercell 12 Å wide. The electrons' smearing of 0.4 eV, with which the phonons were calculated, can hide a weak charge-density wave. For the sums over the Fermi surface, the phonons and their coupling were interpolated onto a much denser mesh.", "A transition temperature of zero means that none was found down to 0.1 K.", "The remaining notes are on the crystal's structure and ground state.", "A real form can lie above another if it is made at high pressure or temperature. DFT can also misrank two forms, as r²SCAN puts rutile above anatase, and hcp Co above bcc."], "structure": {"cell": {"a": 7.13}, "sites": [["Y", "4a", 0, 0, 0], ["Cd", "4b", 0.5, 0.5, 0.5], ["Cd", "8c", 0.25, 0.25, 0.25]], "relaxed_in": "r²SCAN", "starting_structure": "a calculated one from the Materials Project"}, "values": {"electron_phonon_coupling_lambda": 0.33, "lambda_by_the_element_that_moves": {"Y": 0.08, "Cd": 0.25}, "three_lowest_branches_share_of_lambda_percent": 52, "most_strongly_coupled_share_of_the_zone_that_gives_half_of_lambda_percent": 44, "superconducting_temperature_K": 0.0, "superconducting_temperature_at_other_mu_star_K": {"0.10": 0.1, "0.16": 0}, "superconducting_temperature_anisotropic_K": 0.0, "sommerfeld_coefficient_with_phonon_enhancement_mJ_per_K2_per_mol_of_formula_units": 3.8, "states_of_both_spins_at_fermi_level_per_eV_per_atom": 0.3, "plasma_energy_eV": 5.4, "root_mean_square_fermi_speed_1e6_m_per_s": 0.91, "coupling_weighted_logarithmic_mean_phonon_energy_meV": 8.5, "coupling_weighted_root_mean_square_phonon_energy_meV": 11, "lambda_times_mean_square_phonon_energy_meV2": 40, "phonon_energy_below_which_half_of_lambda_lies_meV": 7.9, "highest_phonon_energy_meV": 22}, "ground_state": {"method": "r²SCAN", "program": "dft", "energy_above_hull_meV_per_atom": 22, "magnetic_order": "none"}, "notes_on_the_results": {"notes": ["With an eighth of the points on the mesh for the Fermi surface, λ comes out within 1%. The full mesh's density of states is within 3% of the converged one. The phonons' own mesh wasn't refined. At q = (0.5, 0.5, 0.5) in the reciprocal axes of the cell that is given, where a distortion would double the primitive cell, the phonons are merely interpolated, so an instability there could be missed.", "The remaining notes are on the crystal's structure and ground state.", "The crystal lies 22 meV per atom above another structure of this formula, a measured one (COD 1524117) in space group Cmcm."]}, "run_times": {"this_property": ["r²SCAN single point (4 atoms, 5×5×5 k-mesh): 5 s on 4 vCPUs (Intel Xeon).", "r²SCAN relaxation, 2 runs (4 atoms): 9 s (432 k-points, 3 steps) and 10 s (13×13×13 k-mesh, 2 steps) on 4 vCPUs (Intel Xeon).", "r²SCAN DFPT electron–phonon coupling with its ground state, Boltzmann resistivity and Eliashberg equations (4 atoms, 432 k-points, 16-point q-mesh, 8,192-point fine k- and q-mesh): 7.2 min on 16 vCPUs (Intel Xeon).", "Together these used 2.0 vCPU-hours."]}}